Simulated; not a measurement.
{"formula": "Pb2CdO2Br2", "space_group": "C2/m", "property": "lattice thermal conductivity", "of": {"temperature_K": 300}, "method": {"name": "the phonons' Boltzmann equation with three-phonon, four-phonon and isotope scattering, and wave-like tunnelling between branches, on forces from r²SCAN+rVV10", "program": "The DFT code, phono3py 4.13 and FourPhonon 1.3, with our own scripts for the force constants", "known_error": "In our test of r²SCAN+rVV10 near 300 K on 14 crystals of layers or chains, and none of molecules, it was typically a factor of 1.4 from the measured value, and mostly too high."}, "notes": ["The crystal is taken as perfectly ordered, and any mixing of its elements on one kind of site, as in a solid solution, would usually lower the conductivity, and greatly if their masses differ widely.", "The conductivity is a mean over directions, for the perfect lattice as it is at 0 K, whether or not that survives to this temperature.", "The force constants were fitted to the forces in 206 randomly displaced supercells, with Born charges found by perturbation theory with r²SCAN.", "Across weak bonds the value is the least sure: in three layered crystals, other random supercells moved it by 11 to 24%, and the ratio of the best direction to the worst by up to 37%.", "The strongest bonds set the cubic forces' share, which says little of a loosely held atom.", "The carriers' medians are weighted by the heat that each mode carries, and that of the free path needn't be the product of the other two. These medians follow whichever modes still carry the heat, so more scattering can raise them.", "The carriers' speed along a direction is only its part that way, and the figures that name no direction are of the mean.", "Branches are counted from the lowest at each wavevector.", "The phonons' mesh has 1,710 wavevectors, and a listed mode's share of the heat is that of all its equivalent wavevectors together. The modes nearest Γ also stand for the longer waves that the mesh misses, so their shares, and those of the lowest frequencies, depend on the mesh.", "Tunnelling between branches is in the conductivity, and is left out of the shares of the heat and of the medians.", "Wavevectors q are in the reciprocal axes of the conventional cell.", "The vibrations are calculated without spin–orbit coupling, which can shift them with such heavy atoms.", "The remaining notes are on the crystal's structure and ground state.", "The gap in r²SCAN+rVV10 is typically 20 to 30% too narrow, by our tests.", "With spin–orbit coupling a gap in r²SCAN+rVV10 is usually too narrow, so it needn't be nearer the real one than the gap without."], "structure": {"cell": {"a": 12.37, "b": 3.88, "c": 7.968, "beta": 123.25}, "sites": [["Pb", "4i", 0.1864, 0, 0.7704], ["Cd", "2a", 0, 0, 0], ["O", "4i", 0.1935, 0, 0.0651], ["Br", "4i", 0.4292, 0, 0.6914]], "relaxed_in": "r²SCAN+rVV10", "starting_structure": "a calculated one, made by putting other elements into a structure from the Materials Project or the Crystallography Open Database and relaxing it with the learned potential PET-OMat"}, "values": {"conductivity_W_per_m_K": 2.2, "conductivity_by_axis_W_per_m_K": {"a": 2.5, "b": 3.1, "c": 1.5}, "principal_conductivities_W_per_m_K": [0.91, 2.5, 3.1], "isotopically_pure_conductivity_W_per_m_K": 2.2, "conductivity_in_100_nm_grains_W_per_m_K": 1.6, "conductivity_by_axis_within_one_100_nm_grain_W_per_m_K": {"a": 1.9, "b": 2.4, "c": 1.1}, "frequency_below_which_heat_is_carried_in_100_nm_grains_cm-1": {"50%": 43, "90%": 160}, "percent_of_heat_by_the_lowest_three_branches_in_100_nm_grains": 64, "lattice_thermal_diffusivity_mm2_per_s": 1.3, "isochoric_heat_capacity_MJ_per_m3_K": 1.67, "heat_carriers": {"median_free_path_nm": 19, "median_speed_km_per_s": 1.5, "median_lifetime_ps": 12, "percent_of_heat_capacity_that_carries_half_the_heat": 1.7}, "heat_carriers_along_the_best_direction": {"median_speed_km_per_s": 1.2, "median_lifetime_ps": 10, "percent_of_heat_capacity_that_carries_half_the_heat": 1.8}, "heat_carriers_along_the_worst_direction": {"median_speed_km_per_s": 1.1, "median_lifetime_ps": 30, "percent_of_heat_capacity_that_carries_half_the_heat": 0.21}, "frequency_below_which_heat_is_carried_cm-1": {"50%": 35, "90%": 116}, "percent_of_heat_by_frequency_cm-1": {"0 to 50": 69, "50 to 100": 19, "100 to 150": 5, "150 to 200": 0, "200 to 250": 0, "250 to 300": 1, "300 to 350": 3, "over 350": 3}, "percent_of_heat_by_branch": {"1": 23, "2": 21, "3": 29, "4": 3, "5": 3, "6": 1, "7 to 21": 19}, "modes_that_carry_the_most_heat": [{"branch": 3, "at": "q = (0, 1/19, 0)", "equivalent_wavevectors": 2, "frequency_cm-1": 14, "speed_km_per_s": 3.0, "lifetime_ps": 120, "percent_of_heat": 2.6}, {"branch": 1, "at": "q = (0, 1/19, 1/9)", "equivalent_wavevectors": 4, "frequency_cm-1": 9, "speed_km_per_s": 1.5, "lifetime_ps": 200, "percent_of_heat": 2.0}, {"branch": 3, "at": "q = (1/5, 0, −1/9)", "equivalent_wavevectors": 2, "frequency_cm-1": 19, "speed_km_per_s": 3.3, "lifetime_ps": 45, "percent_of_heat": 1.5}, {"branch": 3, "at": "q = (1/5, 0, 0)", "equivalent_wavevectors": 2, "frequency_cm-1": 18, "speed_km_per_s": 3.3, "lifetime_ps": 46, "percent_of_heat": 1.5}, {"branch": 3, "at": "q = (1/5, 1/19, −1/9)", "equivalent_wavevectors": 4, "frequency_cm-1": 23, "speed_km_per_s": 3.1, "lifetime_ps": 31, "percent_of_heat": 1.4}, {"branch": 3, "at": "q = (1/5, 1/19, 0)", "equivalent_wavevectors": 4, "frequency_cm-1": 23, "speed_km_per_s": 3.0, "lifetime_ps": 32, "percent_of_heat": 1.4}, {"branch": 2, "at": "q = (0, 1/19, 1/9)", "equivalent_wavevectors": 4, "frequency_cm-1": 11, "speed_km_per_s": 1.5, "lifetime_ps": 130, "percent_of_heat": 1.3}, {"branch": 3, "at": "q = (0, 0, 1/9)", "equivalent_wavevectors": 2, "frequency_cm-1": 13, "speed_km_per_s": 2.4, "lifetime_ps": 71, "percent_of_heat": 1.2}], "heat_capacity_weighted_anharmonic_linewidth_percent_of_frequency": 2.9, "cubic_forces_at_classical_thermal_displacements_percent_of_harmonic": 20, "four_phonon_percent_of_heat_carrying_phonons_scattering": 13, "tunnelling_percent_of_conductivity": 5}, "ground_state": {"method": "r²SCAN+rVV10", "program": "dft", "energy_above_hull_meV_per_atom": 0, "magnetic_order": "none"}, "notes_on_the_results": {"notes": ["The direction of the lowest principal value lies 5° from the normal to a and b.", "The conductivity would be 19% higher without four-phonon scattering, and 2% lower in the relaxation-time approximation.", "Our own correction for the longest sound waves, which phono3py's mesh samples poorly, gives 9% of the conductivity.", "The grains' walls are taken to scatter every phonon. The conductivity in grains includes 0.11 W/(m K) of tunnelling, which was calculated again with the walls' scattering added to the modes' widths. The values by axis within one grain include tunnelling.", "Tunnelling isn't calculated again for the mean values without four-phonon scattering and with one isotope of each element, but is held at 0.11 W/(m K).", "By the fitted force constants, the lowest optical mode at Γ is 55 cm⁻¹, moving the atoms mostly along b, with 41% of its kinetic energy on Cd, 37% on Pb and 22% on Br; and the lowest mode of the waves that double the cell, at q = (0, 0, 1/2), is 16 cm⁻¹, moving the atoms mostly along a, with 62% of its kinetic energy on Pb, 18% on Br and 16% on Cd. Under 40 cm⁻¹ the fit can be off by tens of cm⁻¹, and can hide a weak instability. A mode can be low because its atoms are heavy, so these shares needn't show which atom is held most loosely.", "A separate calculation of its harmonic spectrum, by frozen waves, found no imaginary mode at its own wavevectors."]}, "run_times": {"this_property": ["Drawing of randomly displaced supercells: 1 s on 4 vCPUs (Intel Xeon).", "r²SCAN+rVV10 single point, 158 runs: from 7 s (21 atoms, 2×2×2 k-mesh) to 45 s (28 atoms, 2×2×2 k-mesh) on 4 vCPUs, summing to 58 min.", "r²SCAN+rVV10 single point, 52 runs (35 atoms): from 5 s to 24 s (both of those: 2×2×2 k-mesh) on 16 vCPUs, summing to 7.8 min.", "r²SCAN DFPT permittivity and Born charges with their ground state (7 atoms, 108 k-points, further k-points of its own for the field's response): 11 s on 16 vCPUs (AMD EPYC).", "phono3py and FourPhonon, phonon Boltzmann transport with three-phonon scattering and randomly sampled four-phonon processes, after a fit of force constants to given forces (7 atoms, 1,710 three-phonon q-points): 13 min on 16 vCPUs (AMD EPYC).", "Together these used 9.4 vCPU-hours."]}}